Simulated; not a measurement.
{"formula": "FePt5As", "space_group": "P4/mmm", "property": "magnetic ground state among collinear orders", "method": {"name": "r²SCAN", "program": "dft", "known_error": "On metals of V to Ni other than oxides and halides in our tests, it told rightly whether a magnet has a net moment or is an antiferromagnet in 82 of 96, made strong magnets' net moments 14% too large on average, and gave moments to 13 of 22 that have no magnetic order. Its competing phases and elements may have used any of our builds. Put on one zero, their energies agreed within 0.13 meV per atom in nine of ten, but about one magnetic run in fifty ended in another state."}, "notes": ["The moments are spins alone, and a site's is that within a sphere whose radius is about 0.4 of its atom's shortest bond.", "A label such as Pt2 counts that element's sites, in the structure's order.", "The values with spin–orbit coupling rest on a further run, with no atom moved and the spins started along c. All the others leave it out.", "r²SCAN puts the magnetic metals Cr, Fe and Co too low in energy beside many of their compounds, so one that has been made can seem unstable, most of all where that element is among its competing phases.", "Plain r²SCAN's moments in the antiferromagnetic metals that we tested were about right where the measured ones are large, but 1 to 2 μB too high where those are about 2 μB or less. Plain r²SCAN also gives moments, small or large, to many metals that have no magnetic order."], "caution": "Some of these results are doubtful; see the notes after them.", "structure": {"cell": {"a": 3.933, "c": 7.073}, "sites": [["Fe", "1a", 0, 0, 0], ["Pt", "1c", 0.5, 0.5, 0], ["Pt", "4i", 0, 0.5, 0.2728], ["As", "1d", 0.5, 0.5, 0.5]], "relaxed_in": "r²SCAN", "starting_structure": "a calculated one, made by putting other elements into a structure from the Materials Project or the Crystallography Open Database and relaxing it with the learned potential PET-OMat"}, "values": {"magnetic_order": "antiferromagnetic", "kind_of_order_is_decided_in_this_method": true, "net_moment_μB_per_formula_unit": 0.0, "site_moments_μB": {"Fe": [3.69, -3.69], "Pt2": [0.11, -0.11, 0.0]}, "with_spin_orbit": {"sizes_of_spin_moments_μB": {"Fe": 3.66}}, "without_it_on_the_same_k_points": {"sizes_of_spin_moments_μB": {"Fe": 3.69}}, "list_of_orders": [{"order": "the ground state's order (spins opposed in half of the Fe–Fe pairs at 3.93 Å and none at 7.08 Å)", "energy_meV_per_magnetic_atom": -43}, {"order": "spins opposed in half of the Fe–Fe pairs at 3.93 Å and all at 7.08 Å", "energy_meV_per_magnetic_atom": -38}, {"order": "spins opposed in none of the Fe–Fe pairs at 3.93 Å and all at 7.08 Å", "energy_meV_per_magnetic_atom": -34}, {"order": "parallel spins", "energy_meV_per_magnetic_atom": 0}, {"order": "spins opposed in all of the Fe–Fe pairs at 3.93 Å and none at 7.08 Å", "energy_meV_per_magnetic_atom": 1.4}]}, "ground_state": {"method": "r²SCAN", "program": "dft", "energy_above_hull_meV_per_atom": 18}, "notes_on_the_results": {"notes": ["By their coarse meshes of k-points, the list's energies can be several meV off.", "Spins are opposed in half of the Fe–Fe pairs at 3.93 Å and in all at 5.56 Å. The spins form alternating (100) layers, 3.9 Å apart.", "This is the lowest state found from seven collinear starts. The list's distances and energies, per Fe, are from rougher runs with fewer k-points, on the structure relaxed from parallel spins. With the two compared states relaxed and with the full k-points, this state lies 39 meV per Fe below parallel spins. The list leaves out further states, from +2.4 up."]}}